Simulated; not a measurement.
{"material": "Co(0001) on Si-ended RuSi(111) (caesium chloride structure)", "family": "metal films on ceramics with which they would react", "design": {"metal": "Co(0001)", "substrate": "RuSi(111):Si"}, "interface": "Co(0001) on Si-ended RuSi(111) (caesium chloride structure)", "metal_structure": "hcp", "model": "A clean film on a clean face, at 0 K. It is strained to a common cell with at least six of its atoms to a layer, and never to a smaller one or a multiple of that, even where the two lattices match, so it usually meets the face at many different sites. The work of adhesion is the work to part them, or twice the metal's surface energy if that is less. The contact angle follows from it by the Young–Dupré equation.", "method": "r²SCAN+rVV10 with PAW at 450 eV, in the DFT code. The learned potential PET-MAD searched for the face's reconstruction and the film's placing, and DFT relaxed the lowest that it found, with the ceramic's lower half held and the film's outer layers rigid. There is no dipole correction. Each material's crystal and surface energy, and an insulator's band edges, were calculated once beforehand, and aren't among this design's timed runs.", "check_against_measurements": {"summary": "This method failed its check. On 45 pairs that would react, changes in the work of adhesion were 1.3 J/m² from those of liquid drops, mostly read at second hand, where 0.45 was allowed and predicting none gives 0.94. Under half of the large changes had the right sign. The drops' works were divided by 0.78, for temperature. A real drop lies on the products of its reaction, while this film lies on the unreacted crystal. The angle was not scored, and the height and any barrier are unchecked.", "properties": {}}, "warnings": ["This face's ending names its highest atoms, or an ionic crystal's highest cation, which needn't make up its whole outer plane.", "The pair was screened for reactions by a potential with no spin, which can miss this metal's."], "work_of_adhesion_J_per_m2": 3.59, "work_to_part_J_per_m2": 3.59, "work_to_part_before_sides_relax_J_per_m2": 4.12, "work_to_part_by_PET_MAD_J_per_m2": 4.08, "given_back_as_sides_relax_J_per_m2": {"film": 0.3, "ceramic": 0.23}, "contact_angle_degrees": 66, "metal_surface_energy_J_per_m2": 2.55, "ceramic_surface_energy_mean_of_both_faces_J_per_m2": 2.55, "first_layer_above_highest_ceramic_atom_angstrom": 1.74, "first_layer_to_nearest_ceramic_atom": {"Co–Ru": {"least_angstrom": 2.62, "mean_angstrom": 2.89, "film_atoms": 19, "film_atoms_near_the_least": 13, "near_means_within_angstrom": 0.35}, "Co–Si": {"least_angstrom": 2.16, "mean_angstrom": 2.34, "film_atoms": 19, "film_atoms_near_the_least": 15, "near_means_within_angstrom": 0.35}}, "in_the_top_angstrom_of_a_cell_of_the_bare_face": "1 Si and 1 Ru", "area_angstrom2": 102.5, "film_principal_strains": [0.0129, 0.0129], "angle_as_laid_between_film_shortest_in_plane_bond_and_face_shortest_repeat_degrees": 17.5, "k_mesh": [3, 3, 1], "crystals": ["RuSi is indexed in Pm-3m, with a = 2.908 Å, as DFT relaxed it. It started from the Materials Project's entry mp-381, which PET-MAD relaxed first."], "structure_relaxed_by_PET_MAD": {"cell_angstrom": [[-10.282, 3.562, 0.0], [-8.225, -7.123, 0.0], [0.0, 0.0, 25.834]], "elements": ["Ru", "Ru", "Ru", "Ru", "Ru", "Ru", "Ru", "Si", "Si", "Si", "Si", "Si", "Si", "Si", "Ru", "Ru", "Ru", "Ru", "Ru", "Ru", "Ru", "Si", "Si", "Si", "Si", "Si", "Si", "Si", "Ru", "Ru", "Ru", "Ru", "Ru", "Ru", "Ru", "Si", "Si", "Si", "Si", "Si", "Si", "Si", "Ru", "Ru", "Ru", "Ru", "Ru", "Ru", "Ru", "Si", "Si", "Si", "Si", "Si", "Si", "Si", "Ru", "Ru", "Ru", "Ru", "Ru", "Ru", "Ru", "Si", "Si", "Si", "Si", "Si", "Si", "Si", "Co", "Co", "Co", "Co", "Co", "Co", "Co", "Co", "Co", "Co", "Co", "Co", "Co", "Co", "Co", "Co", "Co", "Co", "Co", "Co", "Co", "Co", "Co", "Co", "Co", "Co", "Co", "Co", "Co", "Co", "Co", "Co", "Co", "Co", "Co", "Co", "Co", "Co", "Co", "Co", "Co", "Co", "Co", "Co", "Co", "Co", "Co", "Co", "Co", "Co", "Co", "Co", "Co", "Co", "Co", "Co", "Co", "Co", "Co", "Co", "Co", "Co", "Co", "Co", "Co", "Co", "Co", "Co", "Co", "Co", "Co", "Co", "Co", "Co", "Co", "Co"], "positions_angstrom": [[-10.282, -1.187, 5.5], [-8.226, 2.374, 5.5], [-6.169, -1.187, 5.5], [-12.338, -4.749, 5.5], [-2.056, -1.187, 5.5], [-8.226, -4.749, 5.5], [-14.395, -1.187, 5.5], [-14.395, -3.562, 6.13], [-12.338, -0.0, 6.13], [-10.282, -3.562, 6.13], [-8.226, -0.0, 6.13], [-6.169, -3.562, 6.13], [-4.113, -0.0, 6.13], [-0.0, -0.0, 6.13], [-12.338, -2.374, 7.111], [-10.282, 1.187, 7.111], [-8.225, -2.374, 7.111], [-6.169, 1.187, 7.111], [-4.113, -2.374, 7.111], [-10.282, -5.936, 7.111], [-16.451, -2.374, 7.111], [-10.282, -1.187, 7.823], [-8.225, 2.374, 7.823], [-6.169, -1.187, 7.823], [-12.338, -4.749, 7.823], [-2.056, -1.187, 7.823], [-8.225, -4.749, 7.823], [-14.394, -1.187, 7.823], [-14.394, -3.562, 8.686], [-12.338, 0.0, 8.686], [-10.282, -3.562, 8.686], [-8.225, -0.0, 8.686], [-6.169, -3.562, 8.686], [-4.113, -0.0, 8.686], [0.0, 0.0, 8.686], [-12.339, -2.377, 9.506], [-10.266, 1.191, 9.504], [-8.235, -2.382, 9.497], [-6.171, 1.198, 9.495], [-4.102, -2.38, 9.495], [-10.288, -5.953, 9.507], [-16.463, -2.362, 9.506], [-10.299, -1.194, 10.352], [-8.203, 2.427, 10.348], [-6.17, -1.191, 10.354], [-12.336, -4.737, 10.354], [-2.025, -1.233, 10.351], [-8.282, -4.756, 10.354], [-14.384, -1.204, 10.354], [-14.392, -3.523, 11.206], [-12.302, -0.03, 11.2], [-10.322, -3.586, 11.206], [-8.183, -0.006, 11.196], [-6.19, -3.525, 11.2], [-4.14, -0.042, 11.205], [-8.227, -7.125, 11.263], [-12.336, -2.382, 12.081], [-10.123, 1.188, 12.014], [-8.252, -2.362, 12.002], [-6.155, 1.198, 11.995], [-4.108, -2.412, 11.995], [-10.364, -6.078, 12.024], [-16.533, -2.238, 12.029], [-10.248, -1.204, 12.762], [-8.02, 2.62, 12.769], [-6.162, -1.197, 12.778], [-12.383, -4.78, 12.769], [-1.948, -1.512, 12.772], [-8.549, -4.687, 12.774], [-14.388, -1.16, 12.768], [-22.104, -0.116, 14.541], [-19.724, 0.537, 14.39], [-17.409, 1.253, 14.492], [-25.114, -3.374, 14.494], [-22.669, -2.704, 14.413], [-20.315, -1.824, 14.494], [-17.87, -1.207, 14.649], [-15.635, -0.396, 14.42], [-13.214, 0.411, 14.384], [-23.217, -5.067, 14.49], [-20.851, -4.239, 14.662], [-18.501, -3.575, 13.596], [-16.054, -2.879, 14.489], [-13.681, -2.181, 14.541], [-21.735, 2.236, 14.546], [-27.431, -4.097, 14.406], [-19.094, -6.045, 14.487], [-16.72, -5.318, 14.652], [-24.588, -1.01, 14.387], [-23.149, -1.275, 16.385], [-20.726, -0.492, 16.398], [-18.391, 0.226, 16.431], [-26.068, -4.467, 16.398], [-23.683, -3.702, 16.396], [-21.336, -2.874, 16.442], [-18.952, -2.264, 16.404], [-16.455, -1.475, 16.442], [-14.157, -0.706, 16.387], [-15.991, 0.976, 16.397], [-21.841, -5.411, 16.432], [-19.399, -4.654, 16.409], [-17.108, -3.849, 16.405], [-14.691, -3.193, 16.396], [-22.603, 1.163, 16.488], [-20.215, 1.91, 16.388], [-11.823, 0.055, 16.396], [-17.678, -6.406, 16.436], [-25.513, -2.013, 16.434], [-22.167, -0.212, 18.33], [-19.786, 0.538, 18.33], [-17.405, 1.287, 18.33], [-25.089, -3.399, 18.33], [-22.708, -2.649, 18.33], [-20.327, -1.9, 18.33], [-17.946, -1.15, 18.33], [-15.565, -0.4, 18.33], [-13.184, 0.35, 18.33], [-23.249, -5.086, 18.33], [-20.868, -4.336, 18.33], [-18.487, -3.587, 18.33], [-16.106, -2.837, 18.33], [-13.725, -2.087, 18.33], [-21.626, 2.225, 18.33], [-27.47, -4.149, 18.33], [-19.028, -6.024, 18.33], [-16.648, -5.274, 18.33], [-24.548, -0.962, 18.33], [-23.141, -1.275, 20.334], [-20.76, -0.525, 20.334], [-18.379, 0.225, 20.334], [-26.063, -4.461, 20.334], [-23.682, -3.712, 20.334], [-21.301, -2.962, 20.334], [-18.92, -2.212, 20.334], [-16.539, -1.462, 20.334], [-14.158, -0.712, 20.334], [-15.998, 0.975, 20.334], [-21.842, -5.399, 20.334], [-19.462, -4.649, 20.334], [-17.08, -3.899, 20.334], [-14.699, -3.149, 20.334], [-22.6, 1.162, 20.334], [-20.219, 1.912, 20.334], [-11.777, 0.038, 20.334], [-17.622, -6.336, 20.334], [-25.522, -2.025, 20.334]]}, "structure_relaxed_by_DFT": {"cell_angstrom": [[-10.282, 3.562, 0.0], [-8.225, -7.123, 0.0], [0.0, 0.0, 25.834]], "elements": ["Ru", "Ru", "Ru", "Ru", "Ru", "Ru", "Ru", "Si", "Si", "Si", "Si", "Si", "Si", "Si", "Ru", "Ru", "Ru", "Ru", "Ru", "Ru", "Ru", "Si", "Si", "Si", "Si", "Si", "Si", "Si", "Ru", "Ru", "Ru", "Ru", "Ru", "Ru", "Ru", "Si", "Si", "Si", "Si", "Si", "Si", "Si", "Ru", "Ru", "Ru", "Ru", "Ru", "Ru", "Ru", "Si", "Si", "Si", "Si", "Si", "Si", "Si", "Ru", "Ru", "Ru", "Ru", "Ru", "Ru", "Ru", "Si", "Si", "Si", "Si", "Si", "Si", "Si", "Co", "Co", "Co", "Co", "Co", "Co", "Co", "Co", "Co", "Co", "Co", "Co", "Co", "Co", "Co", "Co", "Co", "Co", "Co", "Co", "Co", "Co", "Co", "Co", "Co", "Co", "Co", "Co", "Co", "Co", "Co", "Co", "Co", "Co", "Co", "Co", "Co", "Co", "Co", "Co", "Co", "Co", "Co", "Co", "Co", "Co", "Co", "Co", "Co", "Co", "Co", "Co", "Co", "Co", "Co", "Co", "Co", "Co", "Co", "Co", "Co", "Co", "Co", "Co", "Co", "Co", "Co", "Co", "Co", "Co", "Co", "Co", "Co", "Co", "Co", "Co"], "positions_angstrom": [[-10.282, -1.187, 5.5], [-8.226, 2.374, 5.5], [-6.169, -1.187, 5.5], [-12.338, -4.749, 5.5], [-2.056, -1.187, 5.5], [-8.226, -4.749, 5.5], [-14.395, -1.187, 5.5], [-14.395, -3.562, 6.13], [-12.338, -0.0, 6.13], [-10.282, -3.562, 6.13], [-8.226, -0.0, 6.13], [-6.169, -3.562, 6.13], [-4.113, -0.0, 6.13], [-0.0, -0.0, 6.13], [-12.338, -2.374, 7.111], [-10.282, 1.187, 7.111], [-8.225, -2.374, 7.111], [-6.169, 1.187, 7.111], [-4.113, -2.374, 7.111], [-10.282, -5.936, 7.111], [-16.451, -2.374, 7.111], [-10.282, -1.187, 7.823], [-8.225, 2.374, 7.823], [-6.169, -1.187, 7.823], [-12.338, -4.749, 7.823], [-2.056, -1.187, 7.823], [-8.225, -4.749, 7.823], [-14.394, -1.187, 7.823], [-14.394, -3.562, 8.686], [-12.338, 0.0, 8.686], [-10.282, -3.562, 8.686], [-8.225, 0.0, 8.686], [-6.169, -3.562, 8.686], [-4.113, 0.0, 8.686], [0.0, 0.0, 8.686], [-12.338, -2.376, 9.488], [-10.258, 1.197, 9.493], [-8.236, -2.378, 9.485], [-6.166, 1.198, 9.485], [-4.104, -2.383, 9.485], [-10.284, -5.963, 9.495], [-16.471, -2.36, 9.494], [-10.293, -1.164, 10.348], [-8.201, 2.439, 10.352], [-6.168, -1.188, 10.366], [-12.31, -4.753, 10.349], [-2.012, -1.24, 10.354], [-8.294, -4.762, 10.355], [-14.409, -1.212, 10.348], [-14.381, -3.536, 11.188], [-12.32, -0.027, 11.185], [-10.31, -3.567, 11.189], [-8.181, -0.002, 11.172], [-6.191, -3.524, 11.173], [-4.134, -0.04, 11.176], [-8.225, -7.124, 11.231], [-12.335, -2.377, 12.034], [-10.088, 1.213, 12.039], [-8.259, -2.36, 11.986], [-6.141, 1.211, 11.988], [-4.106, -2.418, 11.986], [-10.353, -6.118, 12.047], [-16.568, -2.222, 12.042], [-10.297, -1.19, 12.727], [-8.017, 2.628, 12.753], [-6.164, -1.19, 12.77], [-12.336, -4.733, 12.727], [-1.943, -1.506, 12.754], [-8.544, -4.692, 12.756], [-14.38, -1.208, 12.727], [-22.131, -0.11, 14.623], [-19.723, 0.556, 14.447], [-17.437, 1.287, 14.56], [-25.093, -3.354, 14.563], [-22.741, -2.648, 14.44], [-20.338, -1.813, 14.546], [-17.808, -1.19, 14.664], [-15.572, -0.349, 14.445], [-13.228, 0.426, 14.444], [-23.23, -5.083, 14.558], [-20.897, -4.163, 14.664], [-18.497, -3.569, 13.776], [-16.052, -2.85, 14.543], [-13.68, -2.148, 14.622], [-21.728, 2.235, 14.625], [-27.448, -4.153, 14.438], [-19.092, -6.045, 14.543], [-16.765, -5.362, 14.665], [-24.589, -1.006, 14.448], [-23.165, -1.26, 16.437], [-20.742, -0.491, 16.512], [-18.386, 0.217, 16.494], [-26.07, -4.431, 16.477], [-23.674, -3.702, 16.479], [-21.337, -2.878, 16.541], [-18.927, -2.235, 16.447], [-16.471, -1.454, 16.539], [-14.155, -0.679, 16.438], [-16.015, 0.984, 16.479], [-21.826, -5.373, 16.493], [-19.433, -4.616, 16.447], [-17.117, -3.863, 16.444], [-14.703, -3.161, 16.51], [-22.606, 1.178, 16.571], [-20.214, 1.913, 16.438], [-11.808, 0.066, 16.51], [-17.671, -6.379, 16.538], [-25.544, -1.994, 16.496], [-22.171, -0.198, 18.522], [-19.79, 0.552, 18.522], [-17.409, 1.302, 18.522], [-25.093, -3.385, 18.522], [-22.712, -2.635, 18.522], [-20.331, -1.885, 18.522], [-17.95, -1.135, 18.522], [-15.569, -0.385, 18.522], [-13.188, 0.365, 18.522], [-23.254, -5.072, 18.522], [-20.872, -4.322, 18.522], [-18.492, -3.572, 18.522], [-16.11, -2.822, 18.522], [-13.729, -2.072, 18.522], [-21.63, 2.239, 18.522], [-27.474, -4.134, 18.522], [-19.033, -6.009, 18.522], [-16.652, -5.259, 18.522], [-24.552, -0.948, 18.522], [-23.145, -1.26, 20.525], [-20.764, -0.51, 20.525], [-18.383, 0.24, 20.525], [-26.068, -4.447, 20.525], [-23.686, -3.697, 20.525], [-21.306, -2.947, 20.525], [-18.924, -2.197, 20.525], [-16.543, -1.448, 20.525], [-14.162, -0.698, 20.525], [-16.002, 0.99, 20.525], [-21.847, -5.384, 20.525], [-19.466, -4.634, 20.525], [-17.084, -3.884, 20.525], [-14.704, -3.135, 20.525], [-22.604, 1.177, 20.525], [-20.223, 1.927, 20.525], [-11.781, 0.052, 20.525], [-17.626, -6.321, 20.525], [-25.526, -2.01, 20.525]]}, "notes_on_the_results": {"warnings": ["By PET-MAD's energies of known phases, these two would react, by 0.14 eV an atom. This is their contact before any new phase has grown."]}, "run_times": ["search of a film's placings with PET-MAD (146 atoms): 176 s on 16 vCPUs (AMD EPYC).", "r²SCAN+rVV10 relaxation of a slab (146 atoms): 2,099 s on 60 vCPUs (AMD EPYC).", "r²SCAN+rVV10 relaxation of a slab, 5 runs (70 to 76 atoms): 105 to 4,899 s each on 16 vCPUs (AMD EPYC, Intel Xeon)."]}